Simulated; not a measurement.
{"formula": "C8H7NO4", "space_group": "P2_1/c", "property": "electric field gradients and quadrupole couplings", "method": {"name": "r²SCAN+rVV10", "program": "dft", "known_error": "In our tests on 74 crystals, 83 quadrupole couplings of various elements lay typically 10% from the measured ones, and within 25% four times in five, though small ones can be far off."}, "notes": ["The gradients are for atoms at rest. Vzz is the tensor's principal value of largest size. A coupling is the size of eQVzz/h, for the isotope's tabulated quadrupole moment Q (Stone, IAEA, INDC(NDS)-0833, 2021). A site's number counts its element's sites in the structure's order.", "Our tests had no ²H, and no ¹⁴N in a molecule. Where water or a CH₃, NH₃ or NH₄ group turns, a measured coupling is an average, and can be far smaller.", "The remaining notes are on the crystal's structure and ground state.", "In a crystal of molecules, the gap in r²SCAN+rVV10 was typically 35 to 45% narrower than by G₀W₀ in our tests."], "caution": "Some of these results are doubtful; see the notes after them.", "structure": {"cell": {"a": 7.075, "b": 11.642, "c": 9.422, "beta": 99.36}, "sites": [["C", "4e", 0.0007, 0.0956, 0.2384], ["C", "4e", 0.1353, 0.1334, 0.3673], ["C", "4e", 0.1827, 0.249, 0.392], ["C", "4e", 0.1994, 0.6501, 0.4733], ["C", "4e", 0.214, 0.0499, 0.4648], ["C", "4e", 0.3101, 0.2187, 0.0135], ["C", "4e", 0.34, 0.0847, 0.5855], ["C", "4e", 0.391, 0.1991, 0.6115], ["H", "4e", 0.1186, 0.1864, 0.8168], ["H", "4e", 0.1251, 0.597, 0.5419], ["H", "4e", 0.1773, 0.5397, 0.9461], ["H", "4e", 0.2473, 0.7301, 0.5265], ["H", "4e", 0.3196, 0.6026, 0.4436], ["H", "4e", 0.3454, 0.1289, 0.0329], ["H", "4e", 0.4904, 0.223, 0.7066], ["O", "4e", 0.0408, 0.0043, 0.7879], ["O", "4e", 0.0696, 0.6828, 0.3452], ["O", "4e", 0.3785, 0.6029, 0.1643], ["O", "4e", 0.4731, 0.5303, 0.7014], ["N", "4e", 0.4207, 0.5018, 0.1899]], "relaxed_in": "r²SCAN+rVV10", "starting_structure": "a measured one from the Crystallography Open Database"}, "values": {"sites": {"C1": {"Vzz_1e21_V_per_m2": 3.25, "asymmetry": 0.97}, "C2": {"Vzz_1e21_V_per_m2": 2.2, "asymmetry": 0.6}, "C3": {"Vzz_1e21_V_per_m2": 4.2, "asymmetry": 0.2}, "C4": {"Vzz_1e21_V_per_m2": 5.21, "asymmetry": 0.04}, "C5": {"Vzz_1e21_V_per_m2": 3.51, "asymmetry": 0.2}, "C6": {"Vzz_1e21_V_per_m2": 3.23, "asymmetry": 0.11}, "C7": {"Vzz_1e21_V_per_m2": -3.01, "asymmetry": 0.74}, "C8": {"Vzz_1e21_V_per_m2": 3.72, "asymmetry": 0.28}, "H1": {"Vzz_1e21_V_per_m2": 2.77, "asymmetry": 0.02, "isotope": "2H", "quadrupole_coupling_size_MHz": 0.191, "highest_NQR_line_MHz": 0.145}, "H2": {"Vzz_1e21_V_per_m2": 2.68, "asymmetry": 0.09, "isotope": "2H", "quadrupole_coupling_size_MHz": 0.185, "highest_NQR_line_MHz": 0.143}, "H3": {"Vzz_1e21_V_per_m2": 2.84, "asymmetry": 0.02, "isotope": "2H", "quadrupole_coupling_size_MHz": 0.196, "highest_NQR_line_MHz": 0.148}, "H4": {"Vzz_1e21_V_per_m2": 2.77, "asymmetry": 0.09, "isotope": "2H", "quadrupole_coupling_size_MHz": 0.192, "highest_NQR_line_MHz": 0.148}, "H5": {"Vzz_1e21_V_per_m2": 2.76, "asymmetry": 0.09, "isotope": "2H", "quadrupole_coupling_size_MHz": 0.191, "highest_NQR_line_MHz": 0.148}, "H6": {"Vzz_1e21_V_per_m2": 2.8, "asymmetry": 0.05, "isotope": "2H", "quadrupole_coupling_size_MHz": 0.194, "highest_NQR_line_MHz": 0.148}, "H7": {"Vzz_1e21_V_per_m2": 2.82, "asymmetry": 0.02, "isotope": "2H", "quadrupole_coupling_size_MHz": 0.195, "highest_NQR_line_MHz": 0.148}, "O1": {"Vzz_1e21_V_per_m2": -14.7, "asymmetry": 0.05, "isotope": "17O", "quadrupole_coupling_size_MHz": 9.13, "highest_NQR_line_MHz": 2.74}, "O2": {"Vzz_1e21_V_per_m2": 15.3, "asymmetry": 0.34, "isotope": "17O", "quadrupole_coupling_size_MHz": 9.46, "highest_NQR_line_MHz": 2.78}, "O3": {"Vzz_1e21_V_per_m2": -21.9, "asymmetry": 0.69, "isotope": "17O", "quadrupole_coupling_size_MHz": 13.6, "highest_NQR_line_MHz": 3.78}, "O4": {"Vzz_1e21_V_per_m2": -22.2, "asymmetry": 0.65, "isotope": "17O", "quadrupole_coupling_size_MHz": 13.8, "highest_NQR_line_MHz": 3.86}, "N": {"Vzz_1e21_V_per_m2": -2.56, "asymmetry": 0.01, "Vzz_axis": "at 61° to its shortest bond (to O)", "isotope": "14N", "quadrupole_coupling_size_MHz": 1.26, "highest_NQR_line_MHz": 0.953}}}, "ground_state": {"method": "r²SCAN+rVV10", "program": "dft", "energy_above_hull_meV_per_atom": 386, "magnetic_order": "none"}, "notes_on_the_results": {"notes": ["Among the atoms of N, Vzz lies along 2 different directions.", "By Löwdin's projections, N's p orbital along the axis of Vzz holds 1.13 electrons, and the two across it 1.05 each on average. These counts move charge from anions to cations, so they compare only between sites with like neighbours, and to about 0.03 electron. In our tests an imbalance of under 0.2 electron followed the gradient poorly.", "Where the asymmetry is near 1, Vzz's sign and axis say little.", "The remaining notes are on the crystal's structure and ground state.", "Its volume ends 9% smaller than in the measured structure from which it began. The calculation leaves out thermal and zero-point expansion."]}, "run_times": {"this_property": ["r²SCAN+rVV10 single point with electric field gradients (80 atoms, 48 k-points): 18 s on 16 vCPUs (AMD EPYC).", "r²SCAN+rVV10 single point (80 atoms, 48 k-points): 28 s on 16 vCPUs (AMD EPYC).", "Together these used 12 vCPU-minutes."]}}